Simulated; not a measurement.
{"formula": "Ca2AlSi", "space_group": "Amm2", "property": "optical response and colour of a metal", "method": {"name": "r²SCAN", "program": "dft", "known_error": "In our tests on 21 metals, its reflectance near 633 nm missed the measured one by 4 percentage points in the median, but by 19 to 28 in copper, TiN and AuAl₂, and in an earlier test by 38 in VN."}, "notes": ["The spectrum is that of independent particles, without local fields or spin–orbit coupling. The free electrons' damping isn't calculated, but taken as 0.1 eV. The transitions between bands are smeared by 0.1 eV, and their lifetimes, which would smooth peaks and dips, are left out.", "A reflectance is a flat surface's at normal incidence, and the colour is that of its mirror reflection in daylight. They and ε are means over polarisations. The film is free-standing and has that mean ε, and the sunlight is AM1.5G. The sphere is far smaller than the wavelength, and a value for a range is a mean over photon energy. The dip is the lowest clear local minimum from 390 to 750 nm, and its place is only rough.", "The lowest plasmon is taken as the first energy at which ε₁ rises through zero with an ε₂ under 2, or under 5 if that zero is sharp. The strongest peak of energy loss can lie far higher. Over 8 eV ε₁ often grazes zero, so the plasmon can be many eV wide, and another zero could have counted. Its energy hasn't been tested against measurement."], "values": {"unscreened_plasma_energy_of_free_electrons_eV": 2.58, "least_unscreened_plasma_energy_over_polarisations_eV": 1.42, "polarisation_of_plasmon_and_onset": "along b", "lowest_plasmon_eV": 12.64, "interband_onset_eV": 0.38, "reflectance_percent": {"450 nm": 43, "550 nm": 46, "633 nm": 51, "650 nm": 52}, "permittivity_at_633_nm": {"ε1": 2.1, "ε2": 17}, "dip_in_reflectance": {"wavelength_nm": 500, "reflectance_percent": 36}, "interband_ε2": {"0.5 eV": 2.6, "0.75 eV": 3.7, "1 eV": 10, "1.25 eV": 9.6, "1.5 eV": 16, "2 eV": 16, "3 eV": 11, "5 eV": 6.1}, "colour_CIELAB": {"L*": 73, "a*": 6, "b*": 4, "C*": 7}, "sunlight_absorbed_by_an_opaque_piece_percent": 55, "daylight_through_a_10_nm_film_percent": 33, "width_of_hyperbolic_range_eV": 0.34, "absorption_of_a_small_sphere_in_water_um2_per_um3": {"400 to 700 nm": 17, "700 to 1350 nm": 4.9}, "mean_interband_ε2_from_800_to_2500_nm": 8.5}, "structure": {"cell": {"a": 4.129, "b": 4.505, "c": 11.193}, "sites": [["Ca", "2a", 0, 0, 0], ["Ca", "2b", 0.5, 0, 0.2833], ["Al", "2a", 0, 0, 0.702], ["Si", "2b", 0.5, 0, 0.5705]], "relaxed_in": "r²SCAN", "starting_structure": "a calculated one from the Open Quantum Materials Database"}, "ground_state": {"method": "r²SCAN", "program": "dft", "energy_above_hull_meV_per_atom": 21, "magnetic_order": "none"}, "notes_on_the_results": {"notes": ["The free electrons' plasma energy is 2.58 eV (1.8 along a, 3.8 along b and 1.4 along c). The plasmon is given for light polarised along b, where the crystal conducts best. That polarisation's ε₁ first rises through zero at 1.27 eV, but with an ε₂ of 5.3 that is too damped to count as a plasmon. The lowest zero that is sharp, or has little loss, is the plasmon at 12.64 eV.", "Up to 8 eV, the mean ε₂ of the transitions between bands has local peaks of 23 at 1.8 eV and 13 at 2.7 eV. For light polarised along b, the ε₂ of the transitions between bands first reaches 1 at 0.38 eV. A clear window, in which it stays under 1 just above the plasmon, is looked for only where the plasmon lies under 5 eV.", "At 633 nm, by axis, ε is −7.3 + 21i along a, 0.44 + 11i along b and 13 + 18i along c. Depending on the polarisation, it reflects 62% along a, 43% along b and 47% along c, a contrast of 19 points.", "Between 0.5 and 5 eV, a small sphere of it in water absorbs with its most prominent peak at 2.36 eV, where its cross-section for each volume is 20 μm² per μm³ and ε is −2.3 + 9.3i for the polarisation that absorbs most. By 5 eV that cross-section has risen further, to 77. The sphere's plasmon needs ε₁ near −3.5 and a small ε₂.", "From 0.41 eV to 0.75 eV the crystal is hyperbolic: ε₁ is negative for one polarisation and positive for another, and in both larger in size than ε₂. The loss matters least at 0.49 eV, where ε is 11 + 3.5i along a, −43 + 14i along b and 8.9 + 6.4i along c. Its lower end is set by the positive ε₁, and just beyond it ε is 6.7 + 7.1i along c. Its upper end is set by the negative ε₁, and just beyond it ε is −8.2 + 8.5i along b."]}, "run_times": {"this_property": ["r²SCAN single point with independent-particle optics (4 atoms, 576 k-points, 288-point k-mesh for the optics, 54 bands, k·p interpolation between the k-points): 39 s on 4 vCPUs (AMD EPYC)."]}}